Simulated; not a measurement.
{"formula": "FeNiRhPd", "space_group": "Pmmm", "property": "magnetic moments under pressure", "method": {"name": "r²SCAN, from cells of slightly less and more volume with the shape and atoms relaxed, at 0 K", "program": "dft", "known_error": "In our tests of r²SCAN on three strongly magnetic metals, the net moment's fall with pressure was within 12% of the measured one in two of them, but three times too small in YFe₂, and in 29 crystals whose d ln m/d ln V was 1 or more, another meta-GGA found no magnetic order in half, and typically differed by a factor of two in the rest."}, "notes": ["The remaining notes are on the crystal's structure and ground state.", "r²SCAN puts the magnetic metals Cr, Fe and Co too low in energy beside many of their compounds, so one that has been made can seem unstable, most of all where that element is among its competing phases.", "r²SCAN can give a metal moments that are too large, or that the real one lacks, and can choose the wrong order."], "caution": "The crystal's structure or ground state is in some doubt; see the notes after the results.", "structure": {"cell": {"a": 3.542, "b": 3.802, "c": 3.876}, "sites": [["Fe", "1a", 0, 0, 0], ["Ni", "1g", 0, 0.5, 0.5], ["Rh", "1f", 0.5, 0.5, 0], ["Pd", "1d", 0.5, 0, 0.5]], "relaxed_in": "r²SCAN", "starting_structure": "a calculated one from the Alexandria database"}, "values": {"log_moment_slope_with_log_volume": 0.5, "hydrostatic_bulk_modulus_GPa": 205}, "ground_state": {"method": "r²SCAN", "program": "dft", "energy_above_hull_meV_per_atom": 34, "magnetic_order": "ferromagnetic"}, "notes_on_the_results": {"notes": ["With 2% less and more volume (steps of 0.02 in ln V), and the shape and atoms relaxed, in the same magnetic order, the pressure changes by +4.30 and −3.89 GPa, which is a bulk modulus of 205 GPa. Each 1% of volume changes a by 0.20%, b by 0.41% and c by 0.38%.", "The integral of the spin density's size, which is 1.52 μB per atom, changes by −1.01% when squeezed and by +1.01% when stretched, so d ln m/d ln V is 0.50. The net moment changes by −0.047 and +0.048 μB per formula unit.", "The remaining notes are on the crystal's structure and ground state.", "The ground state leaves out spin–orbit coupling, which is strong on Rh, and can change or remove the moments, and with them the order and any gap."]}, "run_times": {"this_property": ["r²SCAN relaxation in a fixed cell, 6 runs (4 atoms, 3,744 k-points, spin-polarised, 1 step): 21 to 30 s each on 16 vCPUs (Intel Xeon), summing to 2.5 min."]}}